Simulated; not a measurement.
{"property": "capture of carriers at a defect's level", "host": "In₀.₅Ga₀.₅As, with In and Ga in alternate (001) planes (the real alloy is mostly random)", "formula": "InGaAs2", "space_group": "P-4m2", "defect": "Ta on a site of Ga", "symbol": "Ta_Ga", "level": "(+2/+1)", "series": ["Capture at the levels of Ta_Ga in In₀.₅Ga₀.₅As, with In and Ga in alternate (001) planes (the real alloy is mostly random)", "Capture at the (+2/+1) level of Ta_Ga in In₀.₅Ga₀.₅As, with In and Ga in alternate (001) planes (the real alloy is mostly random), alone and with a neighbouring defect", "Capture at the (+2/+1) level of defects on a site of Ga in In₀.₅Ga₀.₅As, with In and Ga in alternate (001) planes (the real alloy is mostly random)", "Capture at the (+2/+1) level of Ta on a cation's site, in several hosts"], "method": "Every value is calculated by DFT, and not measured, in our plane-wave PAW DFT code. Each is under its method's name: the screened hybrid HSE06; DD-r²SCAN, which is r²SCAN with a share of 1/ε∞ = 0.086 of unscreened exact exchange; the middle-range hybrid HISS; or plain r²SCAN, whose gap is too narrow. The cell has 216 sites, on r²SCAN's lattice, with one mean-value k-point and smooth cutoffs centred on 300 eV (HSE06 and HISS) and 360 eV (DD-r²SCAN and r²SCAN). The defect's runs and the band edges take large frozen cores for As. Each charge's start came from a search of many sites, shapes and spins in r²SCAN and HSE06. HSE06 relaxed those starts. To find two states that a downhill path joins, one charge's structure is then given the other charge and relaxed. Each method relaxed both states at those spins, and followed each along the line through the minima, with closed shells kept unpolarised. Lower electronic states were searched for at both minima's structures, and not at the other points. The points take a looser SCF tolerance than the default, which moved a test's energy by under 0.2 meV. Where the carrier leaves its orbital on the defect, the difference of the two curves is extended as a straight line. Levels have Kumagai and Oba's correction (Phys. Rev. B 89, 195205), and count from that method's own band edges. The ions beyond the cell are added, as a second vibration that a point charge displaces, to the relaxation energies, Huang–Rhys factors, light, barriers and cross-sections. Cross-sections follow Alkauskas, Yan and Van de Walle (Phys. Rev. B 90, 075202), on each method's anharmonic curves. All take HSE06's electron–phonon coupling with the bands within 26 meV of the edge, uncorrected for the cell's charge, and a point charge's Sommerfeld factor at HSE06's harmonic mean mass. That analysis is by our own code. There is no spin–orbit coupling, dispersion term, vibrational entropy or narrowing of the gap by vibrations.", "lab_check": {"result": "This kind missed most of the marks that were set before it was compared with measurements. Only its levels passed. The figures are HSE06's, mostly for Si, Ge and GaN, and no gate oxide or silicon nitride was checked.", "levels": "Passed in HSE06 and DD-r²SCAN, and missed in the other two. 55 of 57 were found, and missed by 0.13 eV on average (10% of the gap), and by up to 0.67. DD-r²SCAN's missed by 0.13, HISS's by 0.18 and r²SCAN's by 0.28. Differences within a host missed by 0.14 eV, which is 90% of their mean size, though those over 0.2 eV had the right sign in 93% of pairs. The only three in oxides (Ga₂O₃ and ZnO) were all about 0.4 eV too shallow (34 to 71% of their depth). HSE06's gaps of GaN and AlN are 8% too narrow, and the other hybrids' 5 to 16% too wide. Oxides' gaps may be further off.", "relaxation_energies": "Missed. 20 were too large by 0.17 eV on average (53% of the measured mean), as an offset and not a factor, and the other hybrids' were larger still. In GaN about 0.07 eV of that comes from how the measured ones are defined. Changes within a host were good to 28%, and those over 0.1 eV had the right sign in 96% of pairs. Ten phonon energies were 37% too low, largely as they leave out the ions beyond the cell.", "light": "Missed. All 16 energies were too low, by 0.45 eV on average (17%; DD-r²SCAN's missed by 12% and HISS's by 11%) and by up to 1.3 in ZnO, though changes over 0.2 eV within a host all had the right sign. Ten widths in GaN were within 11% on average, but their order was unreliable.", "cross_sections": "Missed badly. 30 of 44 got a value. The 16 that release under three times their relaxation energy were off by a median factor of 10, and by up to 10⁵. The other 14 were off by a median factor of about 6,000, and by up to 10¹⁰ or more, nearly all too low, as were all 7 at attractive centres.", "barriers": "Missed. The cross-sections' own had a value for only 11, which missed by 0.02 eV on average, or as much as their size. Of the 16 classical barriers on the curves, 8 were under 0.1 eV, and the rest were 0.12 to 2.3 eV. So a high barrier or a small cross-section here doesn't show that the real capture is slow."}, "known_error": "A random sample, of 69 levels of 25 defects, was repeated in HSE06 in a cell about twice as large, at one k-point. In gaps over 2 eV the levels moved by 0.3% of the gap on average, the relaxation energies by 1.5% of their mean and the barriers by 5% of theirs. In narrower gaps those were 1.3%, 7% and 27%, the last mostly in a few cases. Cross-sections typically moved under twofold, but at worst by over 10⁵ (in Ge). By the later, fuller set of those repeats, about one in nine distances between the minima, and one in seven Huang–Rhys factors, moved by 10% or more. Searching 26 crossings in all coordinates changed their barriers by about 20% of their mean, and lowered 5 by over 0.1 eV. In a small cell, VASP's HSE06 repeated 172 sums of the two relaxation energies to 0.3% of their mean in the wider gaps, and to 0.5% in the narrower. In one more it ended in another electronic state, and was 55% higher. A barrier that rests on an extended curve is rough. Searching 47 defects again, with three times the random moves, found a state that was over 0.1 eV lower at 5 of their 154 stable charges (3%), all in oxides.", "definitions": "Q is the mass-weighted distance along the straight line from the higher charge's minimum (x = 0) to the lower's (x = 1). A charge's relaxation energy is its energy at the other's structure above its own minimum. Its phonon energy is from the cell's curvature along Q about that minimum, and its Huang–Rhys factor counts the phonons in its relaxation. A barrier on the curves is the least classical energy at which the two states meet, with the carrier at its band's edge. Tunnelling or a crossing off the line can make a real activation energy far lower, and a repulsive centre's field adds to it. Marcus's is (released − λ)²/4λ, for the mean relaxation energy λ, where the two are within twofold. A capture is inverted if it releases more than the final charge's relaxation energy. Light's energies are vertical ones, between the level and that band's edge. They're given where they lie in the gap and both charges keep the carrier on the defect, and don't show that it glows. A width is at half height, for a Gaussian. It takes one vibration along the line for all those in the cell, and so is narrower than they would give wherever soft and stiff ones both take part. A cross-section is for direct capture by many phonons alone, into one final structure, and is the coefficient over √(3kT/m), with the density-of-states mass. It leaves out capture through excited or hydrogen-like states, other vibrations, Auger capture and light, so a real one can be far larger. The carrier is taken to be in its band, though many oxides trap holes by themselves. A host's atom between the sites, with an empty site beside it, has sometimes just swung aside by about 1 Å, with its bonds whole. A small v is a vacancy.", "notes_with_values_in_HSE06_unless_they_name_another_method": ["Some of these results are doubtful; see the notes after them."], "band_gap_eV": {"HSE06": 0.63, "DD-r²SCAN": 0.65, "HISS": 0.95, "r²SCAN": 0.3}, "level_above_valence_band_eV": {"HSE06": 0.13, "DD-r²SCAN": 0.13, "HISS": 0.1, "r²SCAN": 0.02}, "distance_between_the_minima_u½Å": {"HSE06": 1.49, "DD-r²SCAN": 1.48, "HISS": 1.59, "r²SCAN": 1.42}, "longest_move_of_an_atom_Å": {"HSE06": 0.05, "DD-r²SCAN": 0.05, "HISS": 0.05, "r²SCAN": 0.04}, "part_of_each_relaxation_energy_from_ions_beyond_the_cell_eV": 0.02, "states": [{"charge": 2, "net_spin_μB": 0, "structure_in_HSE06": "One Ta lies on a 4-fold site of Ga, with 4 As at 2.48 to 2.49 Å.", "relaxation_energy_eV": {"HSE06": 0.13, "DD-r²SCAN": 0.12, "HISS": 0.15, "r²SCAN": 0.11}, "phonon_energy_meV": {"HSE06": 20, "DD-r²SCAN": 20, "HISS": 21, "r²SCAN": 19}, "Huang_Rhys_factor": {"HSE06": 6.0, "DD-r²SCAN": 5.9, "HISS": 7.1, "r²SCAN": 5.2}}, {"charge": 1, "net_spin_μB": 1, "structure_in_HSE06": "One Ta lies on a 4-fold site of Ga, with 4 As at 2.52 Å.", "relaxation_energy_eV": {"HSE06": 0.13, "DD-r²SCAN": 0.12, "HISS": 0.16, "r²SCAN": 0.11}, "phonon_energy_meV": {"HSE06": 21, "DD-r²SCAN": 20, "HISS": 22, "r²SCAN": 20}, "Huang_Rhys_factor": {"HSE06": 5.8, "DD-r²SCAN": 5.8, "HISS": 6.9, "r²SCAN": 5.2}}], "electron_capture": {"reaction": "Ta_Ga(+2) + e⁻ → Ta_Ga(+1)", "centre": "attractive", "energy_released_eV": {"HSE06": 0.5, "DD-r²SCAN": 0.52, "HISS": 0.84, "r²SCAN": 0.28}, "barrier_on_the_curves_eV": {"HSE06": 0.28, "DD-r²SCAN": 0.32, "HISS": 0.81, "r²SCAN": 0.07}, "Marcus's_barrier_eV": {"HSE06": 0.28, "DD-r²SCAN": 0.32, "HISS": 0.76, "r²SCAN": 0.07}, "emitted_light_eV": {"HSE06": 0.37, "DD-r²SCAN": 0.4, "HISS": 0.69, "r²SCAN": 0.17}, "its_width_at_0_K_eV": {"HSE06": 0.12, "DD-r²SCAN": 0.12, "HISS": 0.14, "r²SCAN": 0.11}, "absorbed_light_that_frees_the_carrier_eV": {"HSE06": 0.63, "DD-r²SCAN": 0.64}, "doubts_on_the_cross_section": "In HSE06 the capture releases over three times its relaxation energy, where one vibration gives far too little, and other routes usually take over. An attractive centre often captures much faster through its hydrogen-like states.", "direct_multiphonon_cross_section_at_300_K_cm²": {"HSE06": 3.5e-18, "DD-r²SCAN": 1.3e-18, "HISS": 1.3e-23, "r²SCAN": 1e-15}, "its_range_among_the_hybrids_in_decades": 5.4, "in_HSE06": {"coupling_eV_per_u½Å": 0.009, "coupling_taken_at": "Ta_Ga(+1)", "Sommerfeld_factor_at_300_K": 4.6, "coefficient_at_300_K_cm³_per_s": 2.1e-10, "cross_section_cm²": {"150 K": 2.2e-19, "450 K": 1.9e-17}, "its_activation_energy_near_300_K_eV": 0.11}}, "hole_capture": {"reaction": "Ta_Ga(+1) + h⁺ → Ta_Ga(+2)", "centre": "repulsive", "energy_released_eV": {"HSE06": 0.13, "DD-r²SCAN": 0.13, "HISS": 0.1, "r²SCAN": 0.02}, "barrier_on_the_curves_eV": {"HSE06": 0.0, "DD-r²SCAN": 0.0, "HISS": 0.0, "r²SCAN": 0.02}, "Marcus's_barrier_eV": {"HSE06": 0.0, "DD-r²SCAN": 0.0, "HISS": 0.0, "r²SCAN": 0.02}, "absorbed_light_that_frees_the_carrier_eV": {"HSE06": 0.25, "DD-r²SCAN": 0.26, "HISS": 0.26, "r²SCAN": 0.13}, "doubts_on_the_cross_section": "The coupling along the line is very weak, as it is where symmetry forbids it, so other vibrations, or a band just past the edge, may carry the capture.", "direct_multiphonon_cross_section_at_300_K_cm²": {"HSE06": 9.1e-20, "DD-r²SCAN": 9.6e-20, "HISS": 5.7e-20, "r²SCAN": 1.9e-20}, "its_range_among_the_hybrids_in_decades": 0.2, "in_HSE06": {"coupling_eV_per_u½Å": 0.0001, "coupling_taken_at": "Ta_Ga(+2)", "Sommerfeld_factor_at_300_K": 0.19, "coefficient_at_300_K_cm³_per_s": 1.6e-12, "cross_section_cm²": {"150 K": 8.7e-20, "450 K": 8.3e-20}, "its_activation_energy_near_300_K_eV": 0.0}}, "agreement_between_methods": {"the_level_lies": {"in the gap's lower half": "HSE06, DD-r²SCAN, HISS and r²SCAN"}, "the_lower_barrier_on_the_curves_is": {"the hole's": "HSE06, DD-r²SCAN and HISS", "neither, within 0.05 eV or both too high": "r²SCAN"}, "the_electron's_capture_is": {"inverted": "HSE06, DD-r²SCAN, HISS and r²SCAN"}, "the_hole's_capture_is": {"inverted": "HSE06 and DD-r²SCAN", "not inverted": "HISS and r²SCAN"}, "range_of_λ_among_the_hybrids_as_percent_of_its_mean": 23}, "atoms_in_HSE06": {"orbital_that_takes_the_carrier": "By Löwdin's projections at x = 0.5 and one k-point, which can make like atoms differ, it has 67% on Ta1 (mostly d), and 3% on the half of the atoms that is furthest from the defect.", "bonds_and_near_distances_that_change_most_Å_from_+2_to_+1": ["Ga4–As1 2.570 → 2.504", "As2–Ga1 2.564 → 2.503", "Ga3–As3 2.562 → 2.503", "As4–Ga2 2.562 → 2.503", "As1–Ta1 2.479 → 2.516", "As1–In1 2.700 → 2.667"], "columns": "atom | place at x = 0, in Å from the defect's middle | move to x = 1, in Å | moments at x = 0 and 1, in μB | Bader charges likewise", "nearest_atoms": ["Ta1 | 0.00 0.00 0.00 | 0.00 0.00 0.01 | 0.00 0.77 | 1.57 1.46", "As1 | 0.00 2.08 1.34 | 0.00 0.05 0.00 | 0.00 0.02 | -0.95 -0.96", "As2 | 0.00 -2.08 1.36 | 0.00 -0.04 0.00 | 0.00 0.02 | -0.95 -0.96", "As3 | 2.09 0.01 -1.34 | 0.04 0.00 0.00 | 0.00 0.02 | -0.95 -0.96", "As4 | -2.09 0.01 -1.34 | -0.04 0.00 0.00 | 0.00 0.02 | -0.95 -0.96", "Ga1 | 0.00 -4.23 -0.04 | 0.00 0.01 0.03 | 0.00 0.02 | 0.82 0.82", "In1 | -2.13 2.08 3.01 | 0.02 0.01 -0.02 | 0.00 0.01 | 0.84 0.84", "Ga2 | -4.24 0.01 0.06 | 0.02 0.00 -0.03 | 0.00 0.02 | 0.82 0.81", "Ga3 | 4.24 0.01 0.06 | -0.02 0.00 -0.03 | 0.00 0.02 | 0.82 0.81", "Ga4 | 0.00 4.25 -0.04 | 0.00 -0.02 0.03 | 0.00 0.02 | 0.82 0.82"]}, "curves_in_HSE06": {"columns": "x | Q in u½Å | the cell's energy in eV above its own minimum, of Ta_Ga(+2) | of Ta_Ga(+1). Brackets mark a point that the curve leaves out, as one charge's electrons are changing their state there or before it, and a dash one that wasn't obtained.", "points": ["-5.14 | -7.65 | 2.595 | (3.558)", "-3.74 | -5.56 | 1.393 | 2.231", "-2.41 | -3.59 | 0.592 | 1.195", "-1.14 | -1.70 | 0.136 | 0.487", "0.00 | 0.00 | 0.000 | 0.109", "0.25 | 0.37 | 0.007 | 0.062", "0.50 | 0.74 | 0.027 | 0.028", "0.75 | 1.11 | 0.061 | 0.007", "1.00 | 1.49 | 0.108 | 0.000", "2.12 | 3.15 | 0.500 | 0.147", "3.25 | 4.84 | 1.211 | 0.615", "4.35 | 6.47 | 2.237 | 1.418", "5.46 | 8.12 | (3.636) | 2.622"]}, "host_crystal": {"primitive_cell_Å": ["4.1530 0.0000 0.0000", "0.0000 4.1530 0.0000", "0.0000 0.0000 5.9224"], "supercell_matrix": [[3, -3, 0], [3, 3, 0], [0, 0, 3]], "nearest_image_Å": 17.6, "means_over_directions_in_HSE06": {"optical_permittivity": 11.64, "static_permittivity": 14.2, "mean_longitudinal_optical_phonon_meV": 32}, "masses_of_one_band_and_valley_in_HSE06": {"electron": {"density_of_states": 0.037, "harmonic_mean": 0.037}, "hole": {"density_of_states": 0.45, "harmonic_mean": 0.088}}}, "notes_on_the_results": {"notes_with_values_in_HSE06_unless_they_name_another_method": ["In this host bonds that should be equal can come out slightly unequal. "]}, "run_times": ["HSE06 relaxation and search for lower electronic states in our DFT code, 3 runs (216 atoms): 32 to 41 s each on one H100.", "HSE06 in our DFT code: both charges' relaxations, the points of both curves, and the searches for lower electronic states (216 atoms): 327 s on one H100.", "HSE06 relaxation of the perfect supercell, and band edges in the primitive cell, in our DFT code (216 atoms): 19 s on one H200.", "HSE06 electron–phonon couplings with the band edges in our DFT code (216 atoms): 227 s on one H100.", "DD-r²SCAN in our DFT code: both charges' relaxations, the points of both curves, and the searches for lower electronic states (216 atoms): 436 s on one H100.", "DD-r²SCAN relaxation of the perfect supercell, and band edges in the primitive cell, in our DFT code (216 atoms): 24 s on one H200.", "HISS in our DFT code: both charges' relaxations, the points of both curves, and the searches for lower electronic states (216 atoms): 343 s on one H100.", "HISS relaxation of the perfect supercell, and band edges in the primitive cell, in our DFT code (216 atoms): 28 s on one H200.", "r²SCAN in our DFT code: both charges' relaxations, the points of both curves, and the searches for lower electronic states (216 atoms): 2,530 s on 32 vCPUs (AMD EPYC 9755).", "r²SCAN relaxation of the perfect supercell, and band edges in the primitive cell, in our DFT code (216 atoms): 65 s on 32 vCPUs (AMD EPYC)."]}